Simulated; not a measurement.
{"formula": "C9H8N2O7S", "space_group": "P-1", "property": "electric field gradients and quadrupole couplings", "method": {"name": "r²SCAN+rVV10", "program": "dft", "known_error": "In our tests on 74 crystals, 83 quadrupole couplings of various elements lay typically 10% from the measured ones, and within 25% four times in five, though small ones can be far off."}, "notes": ["The gradients are for atoms at rest. Vzz is the tensor's principal value of largest size. A coupling is the size of eQVzz/h, for the isotope's tabulated quadrupole moment Q (Stone, IAEA, INDC(NDS)-0833, 2021). A site's number counts its element's sites in the structure's order.", "Our tests had no ²H, and no ¹⁴N in a molecule. Where water or a CH₃, NH₃ or NH₄ group turns, a measured coupling is an average, and can be far smaller.", "The remaining notes are on the crystal's structure and ground state.", "In a crystal of molecules, the gap in r²SCAN+rVV10 was typically 35 to 45% narrower than by G₀W₀ in our tests."], "caution": "Some of these results are doubtful; see the notes after them.", "structure": {"cell": {"a": 7.706, "b": 7.941, "c": 9.73, "alpha": 87.46, "beta": 66.95, "gamma": 68.14}, "sites": [["C", "2i", 0.0209, 0.2518, 0.3795], ["C", "2i", 0.0429, 0.7719, 0.09], ["C", "2i", 0.0692, 0.1715, 0.6043], ["C", "2i", 0.1135, 0.6807, 0.3094], ["C", "2i", 0.1386, 0.1281, 0.4458], ["C", "2i", 0.1395, 0.0895, 0.8188], ["C", "2i", 0.1687, 0.6595, 0.1528], ["C", "2i", 0.1573, 0.5963, 0.5383], ["C", "2i", 0.2272, 0.5634, 0.3856], ["H", "2i", 0.0834, 0.7502, -0.0288], ["H", "2i", 0.2408, 0.5088, 0.5988], ["H", "2i", 0.2483, -0.0015, 0.86], ["H", "2i", 0.3094, 0.5506, 0.0819], ["H", "2i", 0.3174, 0.9509, 0.611], ["H", "2i", 0.366, 0.9396, 0.272], ["H", "2i", 0.4257, 0.3202, 0.8482], ["H", "2i", 0.4766, 0.1943, 0.9663], ["O", "2i", 0.0387, 0.3698, 0.1583], ["O", "2i", 0.1712, 0.075, 0.1527], ["O", "2i", 0.3064, 0.9824, 0.3844], ["O", "2i", 0.3876, 0.5382, 0.7868], ["O", "2i", 0.4387, 0.2758, 0.1816], ["O", "2i", 0.4647, 0.1936, 0.8709], ["O", "2i", 0.4949, 0.7269, 0.5927], ["N", "2i", 0.0817, 0.2315, 0.219], ["N", "2i", 0.1873, 0.0635, 0.6727], ["S", "2i", 0.4646, 0.378, 0.2884]], "relaxed_in": "r²SCAN+rVV10", "starting_structure": "a measured one from the Crystallography Open Database"}, "values": {"sites": {"C1": {"Vzz_1e21_V_per_m2": 2.53, "asymmetry": 0.57}, "C2": {"Vzz_1e21_V_per_m2": 3.32, "asymmetry": 0.34}, "C3": {"Vzz_1e21_V_per_m2": -2.23, "asymmetry": 0.03}, "C4": {"Vzz_1e21_V_per_m2": 2.6, "asymmetry": 0.33}, "C5": {"Vzz_1e21_V_per_m2": -2.69, "asymmetry": 0.49}, "C6": {"Vzz_1e21_V_per_m2": -3.75, "asymmetry": 1.0}, "C7": {"Vzz_1e21_V_per_m2": 4.42, "asymmetry": 0.24}, "C8": {"Vzz_1e21_V_per_m2": 3.47, "asymmetry": 0.47}, "C9": {"Vzz_1e21_V_per_m2": -1.48, "asymmetry": 0.25}, "H1": {"Vzz_1e21_V_per_m2": 2.9, "asymmetry": 0.05, "isotope": "2H", "quadrupole_coupling_size_MHz": 0.2, "highest_NQR_line_MHz": 0.153}, "H2": {"Vzz_1e21_V_per_m2": 2.75, "asymmetry": 0.04, "isotope": "2H", "quadrupole_coupling_size_MHz": 0.19, "highest_NQR_line_MHz": 0.144}, "H3": {"Vzz_1e21_V_per_m2": 2.69, "asymmetry": 0.07, "isotope": "2H", "quadrupole_coupling_size_MHz": 0.186, "highest_NQR_line_MHz": 0.142}, "H4": {"Vzz_1e21_V_per_m2": 2.83, "asymmetry": 0.04, "isotope": "2H", "quadrupole_coupling_size_MHz": 0.196, "highest_NQR_line_MHz": 0.149}, "H5": {"Vzz_1e21_V_per_m2": 2.57, "asymmetry": 0.14, "isotope": "2H", "quadrupole_coupling_size_MHz": 0.178, "highest_NQR_line_MHz": 0.139}, "H6": {"Vzz_1e21_V_per_m2": 2.12, "asymmetry": 0.1, "isotope": "2H", "quadrupole_coupling_size_MHz": 0.146, "highest_NQR_line_MHz": 0.114}, "H7": {"Vzz_1e21_V_per_m2": 3.5, "asymmetry": 0.14, "isotope": "2H", "quadrupole_coupling_size_MHz": 0.242, "highest_NQR_line_MHz": 0.19}, "H8": {"Vzz_1e21_V_per_m2": 4.07, "asymmetry": 0.11, "isotope": "2H", "quadrupole_coupling_size_MHz": 0.281, "highest_NQR_line_MHz": 0.219}, "O1": {"Vzz_1e21_V_per_m2": -22.2, "asymmetry": 0.62, "isotope": "17O", "quadrupole_coupling_size_MHz": 13.7, "highest_NQR_line_MHz": 3.87}, "O2": {"Vzz_1e21_V_per_m2": -21.8, "asymmetry": 0.72, "isotope": "17O", "quadrupole_coupling_size_MHz": 13.5, "highest_NQR_line_MHz": 3.74}, "O3": {"Vzz_1e21_V_per_m2": 14.7, "asymmetry": 0.14, "isotope": "17O", "quadrupole_coupling_size_MHz": 9.12, "highest_NQR_line_MHz": 2.72}, "O4": {"Vzz_1e21_V_per_m2": 12.2, "asymmetry": 0.22, "isotope": "17O", "quadrupole_coupling_size_MHz": 7.56, "highest_NQR_line_MHz": 2.25}, "O5": {"Vzz_1e21_V_per_m2": 12.4, "asymmetry": 0.18, "isotope": "17O", "quadrupole_coupling_size_MHz": 7.69, "highest_NQR_line_MHz": 2.29}, "O6": {"Vzz_1e21_V_per_m2": -14.4, "asymmetry": 0.76, "isotope": "17O", "quadrupole_coupling_size_MHz": 8.92, "highest_NQR_line_MHz": 2.45}, "O7": {"Vzz_1e21_V_per_m2": 12.3, "asymmetry": 0.22, "isotope": "17O", "quadrupole_coupling_size_MHz": 7.62, "highest_NQR_line_MHz": 2.26}, "N1": {"Vzz_1e21_V_per_m2": -2.0, "asymmetry": 0.36, "Vzz_axis": "at 61° to its shortest bond (to O)", "isotope": "14N", "quadrupole_coupling_size_MHz": 0.99, "highest_NQR_line_MHz": 0.832}, "N2": {"Vzz_1e21_V_per_m2": 2.48, "asymmetry": 0.12, "Vzz_axis": "at 81° to the line to its nearest atom, an H", "isotope": "14N", "quadrupole_coupling_size_MHz": 1.23, "highest_NQR_line_MHz": 0.958}, "S": {"Vzz_1e21_V_per_m2": 0.58, "asymmetry": 0.4, "isotope": "33S", "quadrupole_coupling_size_MHz": 0.968, "highest_NQR_line_MHz": 0.497}}}, "ground_state": {"method": "r²SCAN+rVV10", "program": "dft", "energy_above_hull_meV_per_atom": 309, "magnetic_order": "none"}, "notes_on_the_results": {"notes": ["By Löwdin's projections, N1's p orbital along the axis of Vzz holds 1.13 electrons, and the two across it 1.06 each on average; N2's p orbital along the axis of Vzz holds 1.19 electrons, and the two across it 1.36 each on average. These counts move charge from anions to cations, so they compare only between sites with like neighbours, and to about 0.03 electron. In our tests an imbalance of under 0.2 electron followed the gradient poorly.", "Where the asymmetry is near 1, Vzz's sign and axis say little.", "The remaining notes are on the crystal's structure and ground state.", "Its volume ends 7% smaller than in the measured structure from which it began. The calculation leaves out thermal and zero-point expansion."]}, "run_times": {"this_property": ["r²SCAN+rVV10 single point with electric field gradients (54 atoms, 80 k-points): 20 s on 16 vCPUs (AMD EPYC).", "r²SCAN+rVV10 single point (54 atoms, 80 k-points): 1.7 min on 16 vCPUs (Intel Xeon).", "Together these used 33 vCPU-minutes."]}}